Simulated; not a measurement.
{"formula": "BaCo2AsP", "space_group": "I4mm", "property": "optical response and colour of a metal", "method": {"name": "r²SCAN", "program": "our DFT code", "known_error": "In our tests on 21 metals, its reflectance near 633 nm missed the measured one by 4 percentage points in the median, but by 19 to 28 in copper, TiN and AuAl₂, and in an earlier test by 38 in VN."}, "notes": ["The spectrum is that of independent particles, without local fields or spin–orbit coupling. The free electrons' damping isn't calculated, but taken as 0.1 eV. The transitions between bands are smeared by 0.1 eV, and their lifetimes, which would smooth peaks and dips, are left out.", "A reflectance is a flat surface's at normal incidence, and the colour is that of its mirror reflection in daylight. They and ε are means over polarisations. The film is free-standing and has that mean ε, and the sunlight is AM1.5G. The sphere is far smaller than the wavelength, and a value for a range is a mean over photon energy.", "These are the figures of the magnetic order that is given, and can change much with that order. The plasma energy and colour can be far off if the moments are false.", "The lowest plasmon is taken as the first energy at which ε₁ rises through zero with an ε₂ under 2, or under 5 if that zero is sharp. The strongest peak of energy loss can lie far higher. Over 8 eV ε₁ often grazes zero, so the plasmon can be many eV wide, and another zero could have counted. Its energy hasn't been tested against measurement.", "The remaining notes are on the crystal's structure and ground state.", "r²SCAN puts the magnetic metals Cr, Fe and Co too low in energy beside many of their compounds, so one that has been made can seem unstable, most of all where that element is among its competing phases.", "r²SCAN can give a metal moments that are too large, or that the real one lacks, and can choose the wrong order."], "caution": "The crystal's structure or ground state is in some doubt; see the notes after the results.", "values": {"unscreened_plasma_energy_of_free_electrons_eV": 4.01, "least_unscreened_plasma_energy_over_polarisations_eV": 2.37, "polarisation_of_plasmon_and_onset": "across c", "lowest_plasmon_eV": 12.82, "interband_onset_eV": null, "reflectance_percent": {"450 nm": 34, "550 nm": 39, "633 nm": 41, "650 nm": 41}, "permittivity_at_633_nm": {"ε1": 1.1, "ε2": 11}, "interband_ε2": {"0.5 eV": 22, "0.75 eV": 20, "1 eV": 15, "1.25 eV": 15, "1.5 eV": 13, "2 eV": 11, "3 eV": 5.9, "5 eV": 7.0}, "colour_CIELAB": {"L*": 68, "a*": 0, "b*": 6, "C*": 6}, "sunlight_absorbed_by_an_opaque_piece_percent": 52, "daylight_through_a_10_nm_film_percent": 41, "width_of_hyperbolic_range_eV": 0.0, "absorption_of_a_small_sphere_in_water_um2_per_um3": {"400 to 700 nm": 21, "700 to 1350 nm": 11}, "mean_interband_ε2_from_800_to_2500_nm": 17}, "structure": {"cell": {"a": 3.879, "c": 12.451}, "sites": [["Ba", "2a", 0, 0, 0], ["Co", "4b", 0, 0.5, 0.24], ["As", "2a", 0, 0, 0.3409], ["P", "2a", 0, 0, 0.6581]], "relaxed_in": "r²SCAN", "starting_structure": "a calculated one from the Open Quantum Materials Database"}, "ground_state": {"method": "r²SCAN", "program": "our DFT code", "energy_above_hull_meV_per_atom": 49, "magnetic_order": "ferromagnetic", "kind_of_order_is_decided_in_this_method": false}, "repeats": [{"of": "a metal's optical spectrum", "report": ["Where the record gives no value, any figure that this repeat has for it isn't a value either.", "Optical spectrum by independent particles, in VASP with r²SCAN, on the structure that r²SCAN relaxed in our DFT code, without local fields or spin–orbit coupling. It takes from our DFT code what the highest bands add to ε₁. The free electrons' damping isn't calculated, but taken as 0.1 eV. VASP smears the transitions by 0.25 eV, against 0.1 in our DFT code, so more of the lowest ones' absorption can show at 0.5 eV.", "The free electrons' plasma energy is 4.00 eV (4.6 across c and 2.5 along c). The plasmon is given for light polarised across c, where the crystal conducts best. That polarisation's ε₁ first rises through zero at 1.56 eV, but with an ε₂ of 14 that is too damped to count as a plasmon. The lowest zero that is sharp, or has little loss, is the plasmon at 12.81 eV.", "The transitions between bands give a mean ε₂ of 26 at 0.5 eV, 16 at 1 eV, 10 at 2 eV, 6.2 at 3 eV and 7.3 at 5 eV. Up to 8 eV, it has a peak of 7.8 at 4.5 eV. For light polarised across c, their ε₂ is already over 1 at 0.3 eV, the lowest energy that is looked at, so no onset is given. A clear window, in which it stays under 1 just above the plasmon, is looked for only where the plasmon lies under 5 eV.", "At 633 nm (1.96 eV) the mean ε is 0.99 + 11i, which carries no surface plasmon at this wavelength, so that the quality −ε₁/ε₂ counts as 0, and a flat surface reflects 41%, as a mean over polarisations. By axis, ε is 1.5 + 13i across c and −0.09 + 5.2i along c. By axis it reflects 45% across c and 32% along c, a contrast of 13 points.", "It reflects 34% at 450 nm, 38% at 550 nm and 42% at 650 nm. In daylight that is a lightness L* of 68, with a* = 1 (red is positive and green negative) and b* = 5 (yellow is positive and blue negative), for a chroma of 5.", "An opaque piece absorbs 53% of sunlight (AM1.5G), and a free film 10 nm thick, with its ε averaged over directions, would pass 41% of daylight.", "A sphere of it in water, far smaller than the wavelength, has a cross-section for absorption, in μm² for each μm³, of 21 from 400 to 700 nm and 10 from 700 to 1350 nm, as means over photon energy. It has no strong, clear peak between 0.5 and 5 eV, but rises to 51 by 5 eV. The sphere's plasmon needs ε₁ near −3.5 and a small ε₂.", "From 800 to 2500 nm the transitions between bands give a mean ε₂ of 17. Within that range their ε₂ is 26 at 0.5 eV, 19 at 0.75 eV, 16 at 1 eV, 15 at 1.25 eV and 13 at 1.5 eV.", "From 5.74 eV to 7.30 eV, ε₁ is negative for one polarisation and positive for another, and that is the widest of several such stretches. But to count as hyperbolic it has to be larger in size than ε₂ in both, and no such range is 0.05 eV wide. Within that stretch it comes nearest at 7.02 eV, where ε is 2.1 + 4.9i across c and −0.79 + 5.4i along c.", "These values are from the mean of the spectra on several k-meshes, whose plasma energies are 4.0, 4.0 and 4.0 eV."]}], "notes_on_the_results": {"notes": ["The free electrons' plasma energy is 4.01 eV (4.6 across c and 2.4 along c). The plasmon is given for light polarised across c, where the crystal conducts best. That polarisation's ε₁ first rises through zero at 1.64 eV, but with an ε₂ of 12 that is too damped to count as a plasmon. The lowest zero that is sharp, or has little loss, is the plasmon at 12.82 eV. By axis, the lowest plasmons are: none under 8 eV (a zero at 1.64 eV is too damped) across c and 7.30 eV (a zero at 1.96 eV is too damped) along c.", "Up to 8 eV, the mean ε₂ of the transitions between bands has a local peak of 8.2 at 4.4 eV. For light polarised across c, the ε₂ of the transitions between bands is already over 1 at 0.3 eV, the lowest energy that is looked at, so no onset is given. A clear window, in which it stays under 1 just above the plasmon, is looked for only where the plasmon lies under 5 eV.", "At 633 nm, by axis, ε is 1.7 + 14i across c and 0.00 + 4.7i along c. Depending on the polarisation, it reflects 46% across c and 30% along c, a contrast of 16 points.", "Between 0.5 and 5 eV, a small sphere of it in water absorbs with its most prominent peak at 3.48 eV, where its cross-section for each volume is 35 μm² per μm³ and ε is −0.25 + 5.6i for the polarisation that absorbs most. By 5 eV that cross-section has risen further, to 53. The sphere's plasmon needs ε₁ near −3.5 and a small ε₂.", "From 2.25 eV to 3.52 eV, ε₁ is negative for one polarisation and positive for another, and that is the widest of several such stretches. But to count as hyperbolic it has to be larger in size than ε₂ in both, and no such range is 0.05 eV wide. Within that stretch it comes nearest at 2.80 eV, where ε is −1.2 + 9.3i across c and 3.7 + 2.1i along c.", "The remaining notes are on the crystal's structure and ground state.", "The magnetic order is undecided, since the lowest states are too close to rank with confidence."]}, "run_times": {"this_property": ["Our DFT code, r²SCAN single point with independent-particle optics (5 atoms, 1,024 k-points, 512-point k-mesh for the optics, 78 bands, k·p interpolation between the k-points, spin-polarised): 2.0 min on 4 vCPUs (Intel Xeon)."]}}